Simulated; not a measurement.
{"formula": "Gd2Zr2O7", "space_group": "Fd-3m", "property": "surface energy and band edges", "of": {"face": "(1 1 1)", "terminations": ["half a plane of O, with O at 0.23 Å beneath it as cut", "half a plane of O, with 3 O at 1.53 Å and GdZr3 at 2.06 Å beneath it as cut"]}, "method": {"name": "r²SCAN on a slab, with HSE06 for the band edges that are marked so", "program": "dft"}, "notes": ["The cut leaves half of one plane on each side, and a face that ends in a whole plane can have very different values.", "The cut breaks 14.5 Gd–O (2.29 to 2.54 Å) and 6.2 Zr–O (2.09 Å) bonds per nm², for the two new faces together.", "The slab's two sides differ, so its energy and stress are their means, and any pair of numbers is in the order of the terminations.", "The slab is bare and stoichiometric. A learned potential (PET-OMat, with Tb for Gd) chose its cut and starting positions, from which r²SCAN relaxed it, with its middle held.", "The remaining notes are on the crystal's structure and ground state.", "The gap in r²SCAN is typically 20 to 30% too narrow, by our tests.", "r²SCAN can choose the wrong magnetic order, or give one to a crystal that really has none."], "caution": "Some of these results are doubtful; see the notes after them.", "structure": {"origin_choice": 2, "cell": {"a": 10.572}, "sites": [["Gd", "16c", 0, 0, 0], ["Zr", "16d", 0.5, 0.5, 0.5], ["O", "8a", 0.125, 0.125, 0.125], ["O", "48f", 0.4122, 0.125, 0.125]], "relaxed_in": "r²SCAN", "starting_structure": "a calculated one from the Materials Project", "slab": {"atoms": 132, "thickness_A": 18.3, "surface_cell": {"a": 7.48, "b": 12.95, "gamma": 90.0}}}, "values": {"mean_surface_energy_J_per_m2": null, "ionisation_energy_eV": null, "electron_affinity_eV": null}, "ground_state": {"method": "r²SCAN", "program": "dft", "energy_above_hull_meV_per_atom": 19, "magnetic_order": "antiferromagnetic"}, "notes_on_the_results": {"notes": ["The slab, or the cell that it's set against, may not have kept the crystal's state of spins and orbitals, since the slab has under a quarter of that cell's gap. So its figures are unreliable, and none is given as a value.", "The remaining notes are on the crystal's structure and ground state.", "Learned potentials relaxed some other structures of this formula and put them higher, and DFT didn't calculate them, so one may still be lower."], "on_the_method": {"known_error": "None applies, since it gives no value."}}, "run_times": {"this_property": ["The learned potential PET-OMat, first guess at the structure, which DFT may not use (22 atoms): 6 s on 4 vCPUs (Intel Xeon).", "The learned potential PET-OMat, screening and relaxations of candidate slabs, 6 runs: from 16 s (at most 96 atoms) to 4.7 min (at most 200 atoms, 4 faces) on 16 vCPUs, summing to 16 min.", "r²SCAN single point, 16 runs (spin-polarised): from 23 s (22 atoms, 90 k-points) to 29 min (176 atoms, 9 k-points, cell with vacuum) on 16 vCPUs (AMD EPYC), summing to 1.9 h.", "r²SCAN single point, 6 runs (spin-polarised, cell with vacuum): from 15 min (110 atoms, 48 k-points) to 1.7 h (176 atoms, 32 k-points) on 32 vCPUs, summing to 4.7 h.", "r²SCAN single point (22 atoms, 36 k-points, spin-polarised): 27 s on 4 vCPUs (AMD EPYC).", "r²SCAN single point, 2 runs (spin-polarised): 48 s (44 atoms, 24 k-points) and 56 s (22 atoms, 704 k-points) on 16 vCPUs.", "r²SCAN single point, 2 runs (spin-polarised): 5 s (44 atoms, 72 k-points) and 5 s (66 atoms, 6 k-points, cell with vacuum) on one H100 GPU.", "r²SCAN single point, 2 runs (22 atoms, spin-polarised): 26 s (42 k-points) and 88 s (72 k-points) on 4 vCPUs.", "r²SCAN relaxation in a fixed cell, 5 runs (spin-polarised, cell with vacuum): from 3.1 min (110 atoms, 3 k-points, 8 steps) to 12 min (176 atoms, 3 k-points, 15 steps) on 16 vCPUs (AMD EPYC), summing to 39 min.", "r²SCAN relaxation in a fixed cell (132 atoms, 15 k-points, spin-polarised, cell with vacuum, 6 steps): 12 min on 32 vCPUs (AMD EPYC).", "r²SCAN single point with band energies (132 atoms, 40 k-points, bands at 17 k-points, spin-polarised, cell with vacuum): 32 min on 32 vCPUs (Intel Xeon).", "r²SCAN single point with band energies, 2 runs (22 atoms, bands at 1 k-point, spin-polarised): 14 s (16 k-points) and 17 s (3×3×3 k-mesh) on 4 vCPUs (AMD EPYC).", "r²SCAN single point with band energies, 2 runs (6 k-points, spin-polarised, cell with vacuum): 5.7 min (110 atoms, bands at 17 k-points) and 25 min (176 atoms, bands at 11 k-points) on 16 vCPUs.", "HSE06 single point (22 atoms, 16 k-points, spin-polarised): 21 s on 16 vCPUs (AMD EPYC).", "HSE06 single point (88 atoms, 6 k-points, spin-polarised, cell with vacuum): 9.4 min on 32 vCPUs (AMD EPYC).", "r²SCAN relaxation in a fixed cell (66 atoms, 6 k-points, spin-polarised, cell with vacuum, 7 steps): 8 s on one H100 GPU.", "Together these used 233 vCPU-hours and 17 s of an H100.", "These runs were for 8 cuts of its faces together."]}}